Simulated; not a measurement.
{"material": "amorphous Sb₃₃As₂₉S₃₈", "nominal_atomic_percent": {"As": 29.0, "S": 38.0, "Sb": 33.0}, "how_its_cells_were_made": "A learned potential (a NEP) cooled 6 melts of about 100 atoms (starting temperature 1200 K) at 0.7 K/ps, under 0.3 GPa, and another, PET-MAD, annealed them. VASP, in r²SCAN+rVV10 without spin, then relaxed each glass's atoms and volume at 0 K. The melts were cooled under a load, which was chosen to bring six trial glasses near their measured densities. So fast a quench leaves more disorder than a real glass has, and the composition may really crystallise or unmix.", "cell": "Number 3 of 6. One cell's values scatter about the glass's.", "atoms_in_the_cell": {"As": 29, "S": 38, "Sb": 33}, "structure": {"method": "A learned potential's quench, last relaxed in r²SCAN+rVV10 by our DFT code.", "cubic_cell_side_angstrom": 13.996, "positions_angstrom": {"As": [[10.31, 1.27, 11.78], [8.74, 13.92, 1.71], [2.08, 0.38, 0.64], [8.38, 7.89, 5.54], [3.85, 13.9, 3.45], [12.32, 0.0, 0.33], [10.87, 12.61, 1.83], [12.18, 7.21, 7.12], [7.95, 0.95, 5.19], [10.89, 6.47, 9.08], [2.72, 13.33, 11.42], [1.38, 9.19, 6.47], [8.0, 13.61, 13.33], [5.57, 13.92, 13.64], [4.52, 0.61, 5.74], [5.57, 1.44, 2.47], [1.56, 2.26, 10.28], [7.51, 8.19, 3.23], [2.81, 8.72, 8.43], [11.62, 9.64, 6.76], [2.08, 3.65, 12.26], [5.98, 2.39, 4.76], [0.62, 1.98, 13.37], [0.93, 8.54, 10.04], [13.73, 10.49, 7.8], [0.35, 12.64, 3.24], [0.32, 12.62, 0.73], [11.3, 4.13, 12.67], [1.62, 0.89, 3.02]], "S": [[13.37, 5.07, 3.8], [5.29, 8.68, 10.59], [10.02, 7.65, 12.55], [2.32, 5.17, 8.35], [8.5, 2.38, 10.93], [13.7, 12.46, 6.7], [9.03, 7.33, 1.76], [6.1, 10.02, 7.38], [1.87, 10.96, 3.18], [10.52, 1.01, 7.93], [12.0, 2.68, 11.11], [2.04, 6.0, 0.87], [10.44, 10.17, 8.6], [5.95, 11.85, 3.14], [0.59, 8.97, 13.79], [11.18, 13.62, 3.76], [6.39, 10.02, 0.15], [2.98, 11.13, 12.04], [12.19, 6.48, 0.92], [11.94, 8.71, 3.48], [3.89, 8.62, 2.5], [8.15, 10.58, 11.11], [4.97, 13.65, 11.38], [2.37, 13.04, 9.14], [9.44, 4.46, 6.51], [8.79, 3.75, 3.01], [7.05, 5.82, 8.49], [12.83, 13.09, 10.33], [7.87, 4.6, 13.76], [1.99, 6.93, 11.22], [13.81, 3.35, 0.89], [8.85, 11.24, 5.35], [13.48, 3.64, 7.0], [2.66, 3.81, 5.02], [4.52, 7.04, 5.69], [4.79, 5.79, 12.56], [7.4, 13.13, 8.48], [5.27, 5.12, 2.44]], "Sb": [[9.98, 2.65, 4.83], [13.84, 7.21, 2.7], [11.95, 8.04, 11.02], [0.55, 10.51, 11.93], [0.14, 4.35, 9.3], [5.0, 9.28, 4.71], [3.3, 6.4, 3.2], [7.82, 8.13, 11.29], [13.3, 5.98, 12.62], [2.82, 7.83, 13.44], [8.05, 1.44, 7.82], [12.33, 1.75, 2.38], [3.52, 3.01, 8.65], [2.81, 11.15, 5.44], [4.82, 6.56, 9.4], [8.53, 11.02, 13.46], [6.77, 12.21, 6.29], [2.23, 1.82, 6.33], [0.12, 0.11, 8.54], [10.54, 6.32, 5.1], [8.94, 4.74, 11.5], [10.97, 8.72, 1.14], [4.72, 3.31, 12.8], [10.42, 13.37, 9.76], [0.86, 5.35, 5.83], [4.74, 11.62, 0.94], [3.85, 3.28, 1.61], [8.87, 8.18, 8.53], [4.53, 10.68, 9.19], [6.85, 5.73, 5.99], [9.73, 2.39, 1.15], [6.65, 6.71, 13.96], [8.22, 10.81, 3.02]]}}, "density": {"method": "The volume that VASP's r²SCAN+rVV10 gave after the learned potential's quench.", "known_error": "It was about 4% under the measured density in 32 chalcogenide glasses and films.", "g_per_cm3": 4.49}, "thermal_conductivity": {"method": "Calculated by the harmonic theory of Allen and Feldman, in r²SCAN+rVV10 without spin, by our plane-wave PAW DFT code. That relaxed the cell's atoms again at its volume, to 0.003 eV/Å, and found its force constants by perturbation theory, at 300 eV and Γ. They were interpolated to 4×4×4 wavevectors. The long-ranged forces of the Born charges are left out in this cell, where the filled and empty levels at that k-point, which may be a defect's, lie within 0.5 eV, and the levels there are smeared by 0.05 eV. A mode's diffusivity sums its couplings to the others by the heat flux, and we gave that sum's delta function a Gaussian's standard deviation of 0.45 meV, which is four spacings of the lower half of the modes. The modes have Bose–Einstein statistics, and the structure is frozen at every temperature. Anharmonicity, the long free paths of sound waves, any electrons' heat and a film's interfaces are left out.", "known_error": "It usually reads low, and it failed its check on changes. For about 35 chalcogenide glasses and films at room temperature, it gave a median of about 0.75 of the measured value, and 0.6 to 1.15 for eight in ten. Most bulk selenides read about 0.7, as did Ge₂Sb₂Te₅, the best-measured film, while one laboratory's films and two Te-rich glasses mostly read high. It followed the changes among bulk Ge–Ga–Se glasses, but among like tellurides it did worse than assuming none. Other temperatures are unchecked, and many such glasses soften or crystallise below 600 K.", "at_300_k_w_per_m_k": 0.177, "along_x_y_and_z_at_300_k_w_per_m_k": [0.194, 0.153, 0.185], "by_temperature_w_per_m_k": {"100 K": 0.156, "150 K": 0.168, "200 K": 0.173, "250 K": 0.176, "300 K": 0.177, "400 K": 0.179, "500 K": 0.18, "600 K": 0.18}}, "run_times": ["r²SCAN+rVV10 relaxation, perturbation theory and Allen–Feldman sums in our DFT code (100 atoms): 702 s on 16 vCPUs (AMD EPYC)."]}